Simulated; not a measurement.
{"formula": "Ca5Au2Ge2", "space_group": "Cmce", "property": "optical response and colour of a metal", "method": {"name": "r²SCAN", "program": "dft", "known_error": "In our tests on 21 metals, its reflectance near 633 nm missed the measured one by 4 percentage points in the median, but by 19 to 28 in copper, TiN and AuAl₂, and in an earlier test by 38 in VN."}, "notes": ["The spectrum is that of independent particles, without local fields or spin–orbit coupling. The free electrons' damping isn't calculated, but taken as 0.1 eV. The transitions between bands are smeared by 0.1 eV, and their lifetimes, which would smooth peaks and dips, are left out.", "A reflectance is a flat surface's at normal incidence, and the colour is that of its mirror reflection in daylight. They and ε are means over polarisations. The film is free-standing and has that mean ε, and the sunlight is AM1.5G. The sphere is far smaller than the wavelength, and a value for a range is a mean over photon energy. The dip is the lowest clear local minimum from 390 to 750 nm, and its place is only rough.", "r²SCAN puts the filled d bands of Au too high, so any transitions from them begin too low, in a true metal by some tenths of an eV.", "The lowest plasmon is taken as the first energy at which ε₁ rises through zero with an ε₂ under 2, or under 5 if that zero is sharp. The strongest peak of energy loss can lie far higher. Over 8 eV ε₁ often grazes zero, so the plasmon can be many eV wide, and another zero could have counted. Its energy hasn't been tested against measurement."], "structure": {"cell": {"a": 15.595, "b": 7.751, "c": 7.795}, "sites": [["Ca", "4a", 0, 0, 0], ["Ca", "16g", 0.1364, 0.1756, 0.3284], ["Au", "8d", 0.2072, 0, 0], ["Ge", "8f", 0, 0.1176, 0.618]], "relaxed_in": "r²SCAN", "starting_structure": "a calculated one from the Alexandria database"}, "values": {"unscreened_plasma_energy_of_free_electrons_eV": 1.88, "polarisation_of_plasmon_and_onset": "none, as they are those of the mean ε", "lowest_plasmon_eV": 11.71, "interband_onset_eV": null, "reflectance_percent": {"450 nm": 48, "550 nm": 36, "633 nm": 38, "650 nm": 38}, "permittivity_at_633_nm": {"ε1": 2.4, "ε2": 9.7}, "dip_in_reflectance": {"wavelength_nm": 570, "reflectance_percent": 33}, "interband_ε2": {"0.5 eV": 52, "0.75 eV": 29, "1 eV": 25, "1.25 eV": 13, "1.5 eV": 9.4, "2 eV": 9.3, "3 eV": 8.6, "5 eV": 5.8}, "colour_CIELAB": {"L*": 69, "a*": -2, "b*": -11, "C*": 11}, "sunlight_absorbed_by_an_opaque_piece_percent": 52, "daylight_through_a_10_nm_film_percent": 39, "width_of_hyperbolic_range_eV": 0.0, "absorption_of_a_small_sphere_in_water_um2_per_um3": {"400 to 700 nm": 20, "700 to 1350 nm": 11}, "mean_interband_ε2_from_800_to_2500_nm": 23}, "ground_state": {"method": "r²SCAN", "program": "dft", "energy_above_hull_meV_per_atom": 57, "magnetic_order": "none"}, "notes_on_the_results": {"notes": ["The free electrons' plasma energy is 1.88 eV (1.9 along a, 1.8 along b and 1.9 along c). The mean ε₁ first rises through zero at 1.51 eV, but with an ε₂ of 9.5 that is too damped to count as a plasmon. The lowest zero that is sharp, or has little loss, is the plasmon at 11.71 eV.", "Up to 8 eV, the mean ε₂ of the transitions between bands has a local peak of 18 at 2.5 eV. It is already over 1 at 0.3 eV, the lowest energy that is looked at, so no onset is given. A clear window, in which it stays under 1 just above the plasmon, is looked for only where the plasmon lies under 5 eV.", "At 633 nm, depending on the polarisation, it reflects 39% along a, 38% along b and 36% along c, a contrast of 3 points.", "Between 0.5 and 5 eV, a small sphere of it in water absorbs with its most prominent peak at 3.56 eV, where its cross-section for each volume is 52 μm² per μm³ and ε is −1.4 + 5.3i for the polarisation that absorbs most. By 5 eV that cross-section has risen further, to 69. The sphere's plasmon needs ε₁ near −3.5 and a small ε₂.", "From 4.63 eV to 5.10 eV, ε₁ is negative for one polarisation and positive for another, and that is the widest of several such stretches. But to count as hyperbolic it has to be larger in size than ε₂ in both, and no such range is 0.05 eV wide. Within that stretch it comes nearest at 4.80 eV, where ε is 1.6 + 5.7i along a, −0.28 + 5.9i along b and −0.77 + 5.7i along c."]}, "run_times": {"this_property": ["r²SCAN single point with independent-particle optics (18 atoms, 144 k-points, 36-point k-mesh for the optics, 297 bands, k·p interpolation between the k-points): 1.8 min on 16 vCPUs (Intel Xeon)."]}}